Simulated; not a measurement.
{"formula": "ScTiV2O6", "space_group": "R3", "property": "altermagnetism and spin splitting", "method": {"name": "r²SCAN+U (U = 1.4 eV on Ti and 1 eV on V)", "program": "dft", "known_error": "Its classing of a given order agreed with a second analysis for all 137 antiferromagnets in our tests, so it is as sure as the calculated order and structure."}, "notes": ["The remaining notes are on the crystal's structure and ground state.", "In our tests on oxides, the gap in r²SCAN with a U missed measured ones by 0.5 eV on average, and was about as often too wide as too narrow.", "r²SCAN+U can choose the wrong magnetic order, or give one to a crystal that really has none."], "structure": {"cell": {"a": 5.14, "c": 13.99}, "sites": [["Sc", "3a", 0, 0, 0], ["Ti", "3a", 0, 0, 0.4984], ["V", "3a", 0, 0, 0.2965], ["V", "3a", 0, 0, 0.7957], ["O", "9b", 0.0171, 0.6743, 0.5601], ["O", "9b", 0.0422, 0.3753, 0.062]], "relaxed_in": "r²SCAN+U (U = 1.4 eV on Ti and 1 eV on V)", "starting_structure": "a calculated one from the Alexandria database"}, "values": {"is_altermagnet": false, "largest_spin_moment_within_a_sphere_μB": 1.98}, "ground_state": {"method": "r²SCAN+U", "program": "dft", "energy_above_hull_meV_per_atom": 31, "magnetic_order": "antiferromagnetic"}, "notes_on_the_results": {"notes": ["In the calculated order, spins are opposed in half of the V1–V2 pairs at 3.77 Å and in none of the V1–V1 pairs at 5.14 Å. An element's sites are numbered as they come in the structure. The real crystal's pattern can be another.", "It isn't an altermagnet, since a translation takes one spin's atoms to the other's, which makes the two spins' bands the same at every k-point. None of the orders that were searched is one."]}}